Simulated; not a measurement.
{"formula": "GeOSe", "space_group": "P2_1/c", "property": "orbital make-up of the electronic states", "method": {"name": "r²SCAN+rVV10, with Löwdin's projections of the states", "program": "our DFT code", "known_error": "In our tests on 61 crystals, our DFT code and VASP agreed within 0.05 eV on a centre and 1 point on a share nine times in ten, but another choice of orbitals often changes a share by 10 to 60% of itself, and typically moves a centre by 0.1 eV, or by 0.3 for an early metal's d and 0.7 for a metal's p."}, "notes": ["Our DFT code projects the states on free atoms' orbitals, made orthogonal by Löwdin's method, and our own script averages over energy, so counts and shares are approximate.", "A shell's centre is the mean energy of the middle 80% of its filled states, over all its element's atoms, and its marks are the means around their 10% and 90% points. Its count includes its share of the bonds, so a formally empty shell has one too.", "What a shell has below the lowest energy that is counted, as in the 2s bands of N, O and F, is left out, so its count can be short.", "Energies are from the valence-band top, and states are counted down to −12 eV, or −17 for Ge 4s. A shell may have gaps between its marks, so its centre is a mean and needn't be a level. Weight in a distant band can pull a mark far out, and the centre too.", "The shares of the highest filled and the lowest empty state are means over any states that are degenerate with them. Those within 0.3 eV can differ, since a flatter band nearby can outweigh that state.", "The rest of the states lies in shells that aren't named, such as most elements' outer s, or in no orbital, as between the atoms.", "These states are calculated without spin–orbit coupling, which would split Se 4p.", "The remaining notes are on the crystal's structure and ground state.", "The gap in r²SCAN+rVV10 is typically 20 to 30% too narrow, by our tests."], "caution": "The crystal's structure or ground state is in some doubt; see the notes after the results.", "values": {"filled_shells": {"Ge 4s": {"electrons_per_atom": 0.9, "centre_eV": -8.59, "lower_mark_eV": -13.2, "upper_mark_eV": -4.2}, "Ge 4p": {"electrons_per_atom": 1.3, "centre_eV": -4.15, "lower_mark_eV": -6.8, "upper_mark_eV": -1.5}, "O 2p": {"electrons_per_atom": 5.0, "centre_eV": -3.66, "lower_mark_eV": -7.7, "upper_mark_eV": -1.6}, "Se 4p": {"electrons_per_atom": 4.3, "centre_eV": -1.83, "lower_mark_eV": -5.1, "upper_mark_eV": -0.3}}, "shares_within_0.3_eV_of_the_valence_band_top_percent": {"Se 4p": 90, "O 2p": 5, "Ge 4p": 3, "the rest": 2}, "shares_within_0.3_eV_of_the_conduction_band_bottom_percent": {"Ge 4s": 38, "Se 4p": 32, "Ge 4p": 9, "O 2p": 6, "the rest": 15}, "shares_of_the_highest_filled_state_percent": {"Se 4p": 92, "O 2p": 4, "Ge 4p": 2, "the rest": 2}, "shares_of_the_lowest_empty_state_percent": {"Ge 4s": 42, "Se 4p": 33, "O 2p": 6, "Ge 4p": 4, "the rest": 15}}, "structure": {"cell": {"a": 7.52, "b": 4.986, "c": 7.128, "beta": 102.85}, "sites": [["Ge", "4e", 0.139, 0.1841, 0.2831], ["O", "4e", 0.0664, 0.6471, 0.7185], ["Se", "4e", 0.3357, 0.1806, 0.5893]], "relaxed_in": "r²SCAN+rVV10", "starting_structure": "a calculated one from the Alexandria database"}, "ground_state": {"method": "r²SCAN+rVV10", "program": "our DFT code", "energy_above_hull_meV_per_atom": 104, "magnetic_order": "none"}, "notes_on_the_results": {"notes": ["The remaining notes are on the crystal's structure and ground state.", "The crystal's relaxation moved far from the starting structure."]}, "run_times": {"this_property": ["Our DFT code, r²SCAN+rVV10 single point with density of states (12 atoms, 80 k-points, 704-point k-mesh for the density of states): 34 s on 16 vCPUs (AMD EPYC)."]}}